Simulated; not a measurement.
{"formula": "Li2Bi(CO3)(PO4)", "space_group": "P2_1", "property": "effective masses", "method": {"name": "r²SCAN without spin–orbit coupling or phonons, as the bare bands' conductivity masses, averaged over each edge's carriers at 300 K", "program": "The DFT code and BoltzTraP2 26.3.1"}, "notes": ["A carrier's mass is the harmonic mean over directions.", "The distance to the next band is the least at one k-point, among the states within 0.1 eV of the edge.", "A density-of-states mass gives the effective density of states at 300 K, and can lie under the conductivity mass where a band isn't parabolic.", "Spin–orbit coupling on its heavy atoms can change the masses markedly.", "Values are capped at 50 mₑ. A heavier mass is only rough, and the interpolation's noise can make it far too light.", "Coordinates of k are in the reciprocal axes of the conventional cell.", "The remaining notes are on the crystal's structure and ground state.", "With spin–orbit coupling a gap in r²SCAN is usually too narrow, so it needn't be nearer the real one than the gap without."], "caution": "Some of these results are doubtful; see the notes after them.", "values": {"electron_mass_mₑ": 6.7, "electron_masses_by_direction_mₑ": {"along b": 3.7, "at 4° from a": 8.0, "at 4° from the normal to the ab plane": 20}, "electron_density_of_states_mass_mₑ": 5.9, "effective_density_of_conduction_states_at_300_K_per_cm3": 3.6e+20, "conduction_bottom_at": "zone-boundary point k = (0.5, 0, 0)", "distance_to_the_next_conduction_band_eV": 0.0, "hole_mass_mₑ": 1.5, "hole_masses_by_direction_mₑ": {"along b": 0.56, "at 4° from c": 5.4, "at 4° from the normal to the bc plane": "over 50"}, "hole_density_of_states_mass_mₑ": 7.4, "effective_density_of_valence_states_at_300_K_per_cm3": 5.1e+20, "valence_top_at": "near k = (0.23, 0.5, −0.46)", "distance_to_the_next_valence_band_eV": 0.0}, "structure": {"cell": {"a": 4.817, "b": 6.874, "c": 9.112, "beta": 99.96}, "sites": [["Li", "2a", 0.1384, 0, 0.07], ["Li", "2a", 0.3186, 0.7825, 0.7727], ["Bi", "2a", 0.225, 0.6431, 0.3436], ["C", "2a", 0.4039, 0.6084, 0.0516], ["P", "2a", 0.2279, 0.152, 0.3842], ["O", "2a", 0.0754, 0.3233, 0.296], ["O", "2a", 0.1527, 0.6761, 0.062], ["O", "2a", 0.1409, 0.9693, 0.2892], ["O", "2a", 0.162, 0.1355, 0.5427], ["O", "2a", 0.4415, 0.0446, 0.8287], ["O", "2a", 0.45, 0.6864, 0.5951], ["O", "2a", 0.4882, 0.6067, 0.9278]], "relaxed_in": "r²SCAN", "starting_structure": "a calculated one from the Alexandria database"}, "ground_state": {"method": "r²SCAN", "program": "dft", "energy_above_hull_meV_per_atom": 41, "magnetic_order": "none"}, "notes_on_the_results": {"notes": ["Holes, whose edge lies at a point near k = (0.23, 0.5, −0.46): 0.56 mₑ along b, 5.40 at 4° from c and 55 at 4° from the normal to the bc plane, with a harmonic mean of 1.50. Their density-of-states mass, with all bands and valleys, is 7.42 mₑ. Two bands meet at the edge, to within 5 meV.", "The remaining notes are on the crystal's structure and ground state.", "Learned potentials relaxed some other structures of this formula and put them higher, and DFT didn't calculate them, so one may still be lower.", "Without spin–orbit coupling, a wide gap in r²SCAN of an oxide of Bi is typically within about 10% of the measured edge of absorption."], "on_the_method": {"known_error": "We have no test on bands as narrow as its electrons', whose masses depend strongly on the functional, and whose real carriers often hop as small polarons."}}, "run_times": {"this_property": ["r²SCAN single point with band energies, 6 runs (24 atoms, 36 k-points): from 18 s (bands at 57 k-points) to 2.2 min (bands at 320 k-points) on 16 vCPUs (Intel Xeon), summing to 6.7 min.", "r²SCAN single point with band energies (24 atoms, 36 k-points, bands at 1 k-point): 20 s on 4 vCPUs (Intel Xeon).", "BoltzTraP2, band interpolation and Boltzmann transport (24 atoms, 6 bands, 760 irreducible k-points): 35 s on 4 vCPUs (AMD EPYC).", "Together these used 1.9 vCPU-hours."]}}